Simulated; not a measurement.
{"formula": "ScP2Se6", "space_group": "R3", "property": "band gap", "method": {"name": "HSE06, without phonons or spin–orbit coupling", "program": "dft", "known_error": "In our tests HSE06 and r²SCAN disagreed on which magnets are half-metals, as on Co₂MnSi and Co₂FeSi, and we have no test of one spin's gap against measurement."}, "notes": ["HSE06 exaggerates a metal's splitting of the spins, and can make a half-metal of one that really has no such gap, or no moments.", "The calculation keeps the crystal's symmetry, so it could miss a gap that needs orbitals or charges to order, or atoms to pair."], "caution": "The crystal's structure or ground state is in some doubt; see the notes after the results.", "values": {"band_gap_eV": 0.0, "gap_of_one_spin_eV": 2.63}, "structure": {"cell": {"a": 6.343, "c": 20.06}, "sites": [["Sc", "3a", 0, 0, 0], ["P", "3a", 0, 0, 0.2769], ["P", "3a", 0, 0, 0.3892], ["Se", "9b", 0.0017, 0.3409, 0.7531], ["Se", "9b", 0.0037, 0.6583, 0.58]], "relaxed_in": "r²SCAN+rVV10", "starting_structure": "a calculated one from the Alexandria database"}, "ground_state": {"method": "r²SCAN+rVV10", "program": "dft", "energy_above_hull_meV_per_atom": 45, "band_gap_eV": 0.0, "magnetic_order": "ferromagnetic", "kind_of_order_is_decided_in_this_method": false}, "notes_on_the_results": {"notes": ["It is a half-metal in HSE06: the majority spin has a gap of 2.63 eV, with the Fermi level about 0.3 eV above the gap's lower edge.", "In r²SCAN+rVV10 it is a half-metal too.", "The remaining notes are on the crystal's structure and ground state.", "The magnetic order is undecided, since the lowest states are too close to rank with confidence. DFT often gives a metal weak moments that the real one lacks, so this one's may not be real."]}, "run_times": {"this_property": ["HSE06 single point with band energies (9 atoms, 81 k-points, bands at 9 k-points, spin-polarised): 1.9 min on 16 vCPUs (AMD EPYC)."]}}